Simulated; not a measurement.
{"formula": "Ag2MgBr4", "space_group": "I-42m", "property": "electric field gradients and quadrupole couplings", "method": {"name": "r²SCAN+rVV10", "program": "dft", "known_error": "In our tests on 74 crystals, 83 quadrupole couplings of various elements lay typically 10% from the measured ones, and within 25% four times in five, though small ones can be far off."}, "notes": ["The gradients are for atoms at rest. Vzz is the tensor's principal value of largest size. A coupling is the size of eQVzz/h, for the isotope's tabulated quadrupole moment Q (Stone, IAEA, INDC(NDS)-0833, 2021).", "The remaining notes are on the crystal's structure and ground state.", "r²SCAN+rVV10 puts Cu's and Ag's filled d levels too high, so such a compound's gap is typically 1 to 2 eV too narrow, and can close."], "structure": {"cell": {"a": 5.948, "c": 11.828}, "sites": [["Ag", "4d", 0, 0.5, 0.25], ["Mg", "2a", 0, 0, 0], ["Br", "8i", 0.2553, 0.2553, 0.1093]], "relaxed_in": "r²SCAN+rVV10", "starting_structure": "a calculated one, made by putting other elements into a structure from the Materials Project or the Crystallography Open Database and relaxing it with the learned potential PET-OMat"}, "values": {"sites": {"Ag": {"Vzz_1e21_V_per_m2": -2.1, "asymmetry": 0.0}, "Mg": {"Vzz_1e21_V_per_m2": 0.5, "asymmetry": 0.0, "isotope": "25Mg", "quadrupole_coupling_size_MHz": 2.42, "highest_NQR_line_MHz": 0.726}, "Br": {"Vzz_1e21_V_per_m2": -10.3, "asymmetry": 0.39, "Vzz_axis": "at 68° to its shortest bond (to Mg)", "isotope": "79Br", "quadrupole_coupling_size_MHz": 77.1, "highest_NQR_line_MHz": 39.5}}}, "ground_state": {"method": "r²SCAN+rVV10", "program": "dft", "energy_above_hull_meV_per_atom": 87, "magnetic_order": "none"}, "notes_on_the_results": {"notes": ["By Löwdin's projections, Br's p orbital along the axis of Vzz holds 1.93 electrons, and the two across it 1.85 each on average. These counts move charge from anions to cations, so they compare only between sites with like neighbours, and to about 0.03 electron. In our tests an imbalance of under 0.2 electron followed the gradient poorly."]}, "run_times": {"this_property": ["r²SCAN+rVV10 single point with electric field gradients (7 atoms, 200 k-points): 23 s on 4 vCPUs (Intel Xeon).", "r²SCAN+rVV10 single point (7 atoms, 200 k-points): 29 s on 4 vCPUs (Intel Xeon).", "Together these used 3.5 vCPU-minutes."]}}